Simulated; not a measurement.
{"formula": "AuInGa2", "space_group": "P2_1/m", "property": "Mössbauer parameters", "of": {"nucleus": "197Au"}, "method": {"name": "r²SCAN", "program": "dft", "known_error": "Those of linear gold(I) were 11 to 38% too small, and those of square-planar gold(III) up to 1.9 mm/s off, most of all where the measured one is near zero."}, "notes": ["Spin–orbit coupling is left out, which can move the gradients at and beside Au and In. In our tests it moved some heavy elements' by next to nothing, and Bi's in Bi₂Se₃ by over half.", "The line was fitted to shifts from −1.47 to +2.45 mm/s, so one outside that range may be further off."], "structure": {"cell": {"a": 4.099, "b": 8.191, "c": 4.859, "beta": 102.7}, "sites": [["Au", "2e", 0.2757, 0.25, 0.4746], ["In", "2e", 0.9153, 0.25, 0.9024], ["Ga", "4f", 0.3494, 0.5371, 0.731]], "relaxed_in": "r²SCAN", "starting_structure": "a calculated one from the Alexandria database"}, "values": {"sites": {"Au": {"isomer_shift_mm_per_s": null, "quadrupole_splitting_mm_per_s": 1.57, "Vzz_1e21_V_per_m2": 14.2, "asymmetry": 0.49, "Vzz_axis": "at 72° to its shortest bond (to Ga)"}}}, "ground_state": {"method": "r²SCAN", "program": "dft", "energy_above_hull_meV_per_atom": 109, "magnetic_order": "none"}, "notes_on_the_results": {"notes": ["The parameters are for atoms at rest. Velocities are for the γ ray of 77.3 keV. The splitting has the sign of eQVzz, for the ground level's tabulated quadrupole moment Q of +547 mb (Stone, IAEA, INDC(NDS)-0833, 2021).", "At Au the isomer shift comes out as +3.74 mm/s.", "By Löwdin's projections in the DFT code, Au's d orbitals hold 9.54 electrons, and dxy + dx²−y² − (dxz + dyz)/2 − dz² is −0.06, with z along the axis of Vzz. These counts move charge from anions to cations, so they compare only between sites with like neighbours, and to about 0.03 electron. A positive imbalance makes Vzz more positive, but uneven p orbitals, which aren't counted, often outweigh it.", "The isomer shift is against a source in Pt, from the density at the nucleus by a straight line that is fitted to the measured shifts of 12 sites. It misses those by nearly a fifth of their range, so the shift isn't given as a value."]}, "run_times": {"this_property": ["r²SCAN single point with electric field gradients (8 atoms, 2,380 k-points): 48 s on 16 vCPUs (Intel Xeon).", "r²SCAN single point with electric field gradients on a coarser k-mesh as a check (8 atoms, 1,144 k-points): 60 s on 4 vCPUs (Intel Xeon).", "r²SCAN single point (8 atoms, 560 k-points): 17 s on 16 vCPUs (AMD EPYC).", "Together these used 21 vCPU-minutes."]}}